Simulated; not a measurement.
{"formula": "C16H18O2", "space_group": "C2/c", "property": "effective masses", "method": {"name": "r²SCAN+rVV10 without spin–orbit coupling or phonons, as the bare bands' conductivity masses, averaged over each edge's carriers at 300 K", "program": "The DFT code and BoltzTraP2 26.3.1"}, "notes": ["A carrier's mass is the harmonic mean over directions.", "The distance to the next band is the least at one k-point, among the states within 0.1 eV of the edge.", "A density-of-states mass gives the effective density of states at 300 K, and can lie under the conductivity mass where a band isn't parabolic.", "Values are capped at 50 mₑ. A heavier mass is only rough, and the interpolation's noise can make it far too light.", "Coordinates of k are in the reciprocal axes of the conventional cell.", "The remaining notes are on the crystal's structure and ground state.", "In a crystal of molecules, the gap in r²SCAN+rVV10 was typically 35 to 45% narrower than by G₀W₀ in our tests."], "caution": "Some of these results are doubtful; see the notes after them.", "structure": {"cell": {"a": 26.16, "b": 5.361, "c": 9.159, "beta": 97.23}, "sites": [["C", "8f", 0.0258, -0.0082, 0.2222], ["C", "8f", 0.0725, 0.228, 0.0635], ["C", "8f", 0.0745, 0.4372, 0.9734], ["C", "8f", 0.1137, 0.0615, 0.0811], ["C", "8f", 0.1172, 0.4767, 0.9011], ["C", "8f", 0.1561, 0.1048, 1.0062], ["C", "8f", 0.1588, 0.3111, 0.9153], ["C", "8f", 0.2041, 0.3581, 0.8332], ["H", "8f", 0.0298, 0.1827, 0.6623], ["H", "8f", 0.042, 0.4361, 0.4583], ["H", "8f", 0.0569, 0.0024, 0.3137], ["H", "8f", 0.1131, 0.1025, 0.6497], ["H", "8f", 0.1182, 0.361, 0.3308], ["H", "8f", 0.1876, -0.0285, 0.0187], ["H", "8f", 0.1918, 0.377, 0.7149], ["H", "8f", 0.2234, 0.4671, 0.3685], ["H", "8f", 0.2325, 0.2085, 0.8501], ["O", "8f", 0.0285, 0.2007, 0.127]], "relaxed_in": "r²SCAN+rVV10", "starting_structure": "a measured one from the Crystallography Open Database"}, "values": {"electron_mass_mₑ": 2.0, "electron_masses_by_direction_mₑ": {"along b": 1.1, "along c": 1.8, "normal to the bc plane": "over 50"}, "electron_density_of_states_mass_mₑ": 3.0, "effective_density_of_conduction_states_at_300_K_per_cm3": 1.3e+20, "conduction_bottom_at": "Γ", "distance_to_the_next_conduction_band_eV": 0.03, "hole_mass_mₑ": 12, "hole_masses_by_direction_mₑ": {"at 29° from c": 8.8, "along b": 9.0, "at 16° from [101]": 34}, "hole_density_of_states_mass_mₑ": 10, "effective_density_of_valence_states_at_300_K_per_cm3": 8.3e+20, "valence_top_at": "near k = (1, 0.13, 0)", "distance_to_the_next_valence_band_eV": 0.0}, "ground_state": {"method": "r²SCAN+rVV10", "program": "dft", "energy_above_hull_meV_per_atom": 160, "magnetic_order": "none"}, "notes_on_the_results": {"notes": ["Electrons, whose edge lies at Γ: 1.09 mₑ along b, 1.82 along c and 300 normal to the bc plane, with a harmonic mean of 2.04. Their density-of-states mass, with all bands and valleys, is 2.97 mₑ. At the edge's own wavevector, the next band lies 0.05 eV higher. Among the states within 0.1 eV of the edge, that vertical distance falls to about 0.03 eV.", "HSE06 puts the conduction bottom at zone-boundary point k = (1, 0, 0), so the electrons' masses may differ from these.", "The remaining notes are on the crystal's structure and ground state.", "Its volume ends 9% smaller than in the measured structure from which it began. The calculation leaves out thermal and zero-point expansion."], "on_the_method": {"known_error": "We have no test on crystals of molecules or on bands as narrow as its holes', whose masses depend strongly on the functional, and whose real carriers often hop as small polarons."}}, "run_times": {"this_property": ["r²SCAN+rVV10 single point with band energies, 6 runs (72 atoms, 25 k-points): from 6 s (bands at 1 k-point) to 90 s (bands at 320 k-points) on 16 vCPUs, summing to 4.4 min.", "BoltzTraP2, band interpolation and Boltzmann transport (72 atoms, 8 bands, 392 irreducible k-points): 4 s on 4 vCPUs (AMD EPYC).", "Together these used 70 vCPU-minutes."]}}